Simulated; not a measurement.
{"formula": "Sr4V2O4(Se2O5)(SeO3)4", "space_group": "Fdd2", "property": "relaxed structure and ground state", "method": {"name": "r²SCAN+rVV10", "program": "dft", "in_general": "The crystal is relaxed with density functional theory in a plane-wave PAW code, using r²SCAN+rVV10, with spin. That is r²SCAN, a meta-GGA functional, with the nonlocal rVV10 term for dispersion forces. DFT starts from a learned potential's guess (PET-MAD or PET-OMat) where that lies near the starting structure, and from the starting structure too where the guess goes far. A few collinear magnetic orders are tried wherever a moment survives, and the relaxation keeps the starting symmetry unless such an order lowers it. All this is at 0 K, for perfectly ordered crystals, without zero-point energy, spin–orbit coupling or a Hubbard U."}, "values": {"volume_Å3_per_atom": 14.48, "density_g_per_cm3": 4.39, "formation_energy_eV_per_atom": -1.97, "cohesive_energy_eV_per_atom": 4.81, "band_gap_eV": 2.97, "least_direct_gap_eV": 2.97, "magnetic_order": "none"}, "structure": {"cell": {"a": 12.113, "b": 24.889, "c": 12.683}, "sites": [["Sr", "16b", 0.1097, 0.2152, 0], ["Sr", "16b", 0.1214, 0.3806, 0.9804], ["V", "16b", 0.1076, 0.1304, 0.2562], ["Se", "16b", 0.0994, 0.06, 0.9621], ["Se", "16b", 0.1092, 0.4518, 0.7254], ["Se", "16b", 0.1207, 0.0277, 0.5035], ["O", "8a", 0, 0, 0.436], ["O", "16b", 0.0172, 0.4254, 0.5351], ["O", "16b", 0.0313, 0.4071, 0.7985], ["O", "16b", 0.0403, 0.2141, 0.5622], ["O", "16b", 0.0486, 0.0523, 0.8378], ["O", "16b", 0.0574, 0.1662, 0.1601], ["O", "16b", 0.061, 0.055, 0.6105], ["O", "16b", 0.0676, 0.1555, 0.4005], ["O", "16b", 0.0733, 0.2218, 0.8027], ["O", "16b", 0.0779, 0.3283, 0.4574], ["O", "16b", 0.0868, 0.3699, 0.1953]], "relaxed_in": "r²SCAN+rVV10", "starting_structure": "a measured one from the Crystallography Open Database", "before_relaxation": {"space_group": "Fdd2", "cell": {"a": 12.158, "b": 25.161, "c": 12.859}, "sites": [["Sr", "16b", 0.1094, 0.2143, 0], ["Sr", "16b", 0.1212, 0.3794, 0.9769], ["V", "16b", 0.1055, 0.1305, 0.2555], ["Se", "16b", 0.098, 0.061, 0.9578], ["Se", "16b", 0.1099, 0.4502, 0.7235], ["Se", "16b", 0.1206, 0.0255, 0.5062], ["O", "8a", 0, 0, 0.4412], ["O", "16b", 0.0166, 0.4251, 0.53], ["O", "16b", 0.0352, 0.4066, 0.7971], ["O", "16b", 0.0388, 0.2139, 0.5562], ["O", "16b", 0.0476, 0.0522, 0.8357], ["O", "16b", 0.0553, 0.1654, 0.1604], ["O", "16b", 0.0653, 0.0527, 0.6126], ["O", "16b", 0.0691, 0.1548, 0.3994], ["O", "16b", 0.0763, 0.2198, 0.8026], ["O", "16b", 0.0809, 0.3288, 0.4579], ["O", "16b", 0.0894, 0.3703, 0.1901]]}}, "measured": ["Measured at an unlisted temperature: a = 12.158 Å, b = 25.161 Å and c = 12.859 Å (Yeon et al., Inorganic Chemistry, 2011; COD 4327890). The relaxed volume is 2.8% smaller. In the measured cell, the relaxed fractional coordinates put every atom within 0.09 Å of its measured place."], "notes_on_the_results": {"notes": ["Relaxed Sr₄V₂O₄(Se₂O₅)(SeO₃)₄: space group Fdd2, 66 atoms in the primitive cell, 14.48 Å³ per atom, 4.39 g/cm³", "Neighbours: Sr1 has 9 O (7 at 2.45 to 2.68 and 2 at 3.01 to 3.05 Å). Sr2 has 10 O (7 at 2.54 to 2.77 and 3 at 3.16 to 3.24 Å) [1 more O at 3.36 Å]. V has 5 O (2 at 1.63 to 1.64 and 3 at 1.92 to 2.00 Å, the nearest two 109° apart). Se1, Se2 and Se3 have 3 O at 1.67 to 1.83 Å [SeO₃ trigonal pyramid]. O1 has 2 Se at 1.83 Å (124° apart). O2 has 1 Se at 1.73 Å and 1 V at 1.92 Å (Se–O–V 132°). O3 and O8 have 1 Se at 1.73 to 1.74 Å, 1 V at 1.99 to 2.00 Å (Se–O–V 126 to 128°) and 1 Sr at 2.64 to 2.66 Å. O4 has 1 Se at 1.67 Å and 3 Sr (1 at 2.65, 1 at 3.16 and 1 at 3.24 Å). O5 and O11 have 1 Se at 1.69 to 1.70 Å and 3 Sr at 2.55 to 2.77 Å. O6 and O10 have 1 V at 1.63 to 1.64 Å and 1 Sr at 2.45 to 2.57 Å. O7 has 1 Se at 1.68 Å and 4 Sr (1 at 2.55 and 3 at 3.01 to 3.19 Å). O9 has 1 Se at 1.67 Å and 2 Sr at 2.54 and 2.55 Å. The shortest Sr–Se distance is 3.44 Å, Sr–Sr 3.81 Å and Sr–V 3.87 Å.", "DFT ends in this structure both from the starting structure and from a learned potential's guess.", "Formation energy: −1.970 eV per atom, from fcc Sr (space group Fm-3m, ferromagnetic in r²SCAN+rVV10, unlike the real metal; the moments lower it by about 8 meV per atom), bcc V (space group Im-3m), trigonal Se (space group P3_121) and O₂ molecules.", "Magnetism: no moments survive from a start with parallel spins.", "Band gap (r²SCAN+rVV10): 2.97 eV, direct, at Γ. The conduction bands are as low at the zone-boundary point k = (0.5, 0.5, 0.5), to within 0.01 eV. Here k is in the reciprocal axes of the conventional cell."]}, "run_times": {"this_calculation": ["The learned potential PET-OMat, first guess at the structure, which DFT may not use (66 atoms): 19 s on 4 vCPUs (AMD EPYC).", "r²SCAN+rVV10 single point, 3 runs (66 atoms): from 31 s to 43 s (both of those: 9 k-points, spin-polarised) on 16 vCPUs, summing to 1.8 min.", "r²SCAN+rVV10 relaxation, 2 runs (66 atoms, 9 k-points): 44 s (9 steps) and 45 s (8 steps) on 16 vCPUs.", "r²SCAN+rVV10 single point with band energies, 2 runs (66 atoms, 9 k-points): 74 s (bands at 26 k-points) and 97 s (bands at 42 k-points) on 16 vCPUs (Intel Xeon).", "Together these used 1.7 vCPU-hours."]}}